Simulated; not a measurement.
{"material": "amorphous Zr₈₅Ti₁₅ oxide", "family": "optical oxide films and glasses", "design": {"base": "Zr", "second": "Ti", "second_percent": 15, "third": null, "third_percent": 0, "fourth": null, "fourth_percent": 0}, "nominal_atomic_percent": {"O": 66.67, "Ti": 5.0, "Zr": 28.33}, "method": "The learned potential PET-MAD-S 1.6 cooled 6 melts of about 99 atoms (starting temperature 3600 to 3800 K) at 78 to 250 K/ps, with its pressure corrected to DFT's, to 45% of their starting temperature, and then to 300 K in a few ps. r²SCAN+rVV10 then relaxed each glass's atoms and volume at 0 K. Springs kept the hot anions from pairing. So fast a quench leaves more disorder than a real glass has, and the composition may really crystallise or unmix. VASP then calculated the cells in r²SCAN+rVV10 at one k-point, without spin. A cell counts as relaxed if no force is over 0.15 eV/Å. A learned potential proposes how the ions follow a strain or a field, and directions in which it slides are pinned. That can leave one cell's modulus a fifth too high. The moduli are Voigt's averages, an upper bound. Neighbours are counted within 1.32 times the cation's usual distance to its three nearest anions, and their means are over the cations. The mean bond length averages each kind of bond's median. The formation energy is from the elements' crystals and molecules, whose runs had their own cutoff and k-meshes, with no correction. The electrons' responses are plain r²SCAN's. The spectrum is of independent electrons on a finer mesh, with the empty bands raised by HSE06's shift. Tauc's line is fitted where α is 30,000 to 200,000 per cm, and no gap is given where it ends well below the cells' lowest transitions. The index is at 633 nm, from ε∞ in a finite field, with that spectrum's dispersion.", "check_against_measurements": {"summary": "Against measurements on dense films and bulk glasses of oxides and oxynitrides, this method's mean error, and its root-mean-square error in a change, were: density 1% low and 5% (45 cases); Young's modulus 18% low and 21% (29 cases); index 1% high and 3% (34 cases); dielectric constant κ 3% low and 37% (76 cases); Tauc gap 13% low and 23% (31 cases, and 1 with no value). Over amorphous materials of all sorts, they were 1% high and 2% for 50 bond lengths, and 1% high and 13% for 53 coordination numbers. No formation energy or thermal conductivity was compared.", "properties": {"density": {"bar": "met", "least_change_taken_as_resolved": "12%"}, "Young's modulus": {"bar": "missed, with an error in a change of 21% (23% among films), against a bar of 11% and 64% for predicting no change", "least_change_taken_as_resolved": "26%"}, "refractive index": {"bar": "missed, with an error in a change of 4.1% among films, against a bar of 3.5% and 19% for predicting no change", "least_change_taken_as_resolved": "7%"}, "dielectric constant κ": {"bar": "missed, with an error in a change of 37% (45% among films), against a bar of 15% and 90% for predicting no change", "least_change_taken_as_resolved": "57%"}, "Tauc gap": {"bar": "missed, with an error in a change of 23%, against a bar of 9% and 39% for predicting no change", "least_change_taken_as_resolved": "26%"}, "mean bond length": {"bar": "missed, with an error in a change of 2.7% among films, against a bar of 2% and 22% for predicting no change", "least_change_taken_as_resolved": "4%"}, "mean coordination number": {"bar": "missed, with an error in a change of 13% (15% among films), against a bar of 10% and 69% for predicting no change", "least_change_taken_as_resolved": "17%"}}}, "known_limit": "In the comparison with measurements, five of nine films with much La or Zr had a calculated κ of 1.6 to 1.8 times the measured one, though two of LaLuO₃ had a third too little. So a rise in κ that comes from adding either may not be real.", "density_g_per_cm3": {"mean": 5.314, "standard_error": 0.048, "cells": 6}, "youngs_modulus_gpa": {"mean": 142.605, "standard_error": 4.895, "cells": 6}, "refractive_index": {"mean": 2.236, "standard_error": 0.014, "cells": 4}, "static_dielectric_constant": {"mean": 25.426, "standard_error": 1.073, "cells": 4}, "tauc_gap_ev": {"mean": 4.462, "standard_error": 0.086, "cells": 4}, "mean_coordination": {"mean": 6.505, "standard_error": 0.065, "cells": 6}, "mean_bond_length_angstrom": {"mean": 2.108, "standard_error": 0.003, "cells": 6}, "formation_energy_ev_per_atom": {"mean": -3.61, "standard_error": 0.006, "cells": 6}, "reuss_lower_bound_on_youngs_modulus_gpa": 129.644, "neighbours": {"O": {"Ti": {"number": 0.417, "median_distance_angstrom": 1.921}, "Zr": {"number": 2.836, "median_distance_angstrom": 2.136}}, "Ti": {"O": {"number": 5.5, "median_distance_angstrom": 1.921}}, "Zr": {"O": {"number": 6.685, "median_distance_angstrom": 2.136}}}, "spectrum": {"note": "Near and below the gap it includes the defect states that so fast a quench leaves.", "photon_energy_ev": [3.5, 4.0, 4.5, 5.0, 5.5, 6.0, 6.5, 7.0, 7.5], "epsilon_2": [0.0, 0.0, 0.021, 0.402, 1.302, 2.526, 3.819, 5.178, 5.964]}, "notes_on_the_results": {"remarks": ["3 of the 6 melts showed Bragg peaks at first, and ended amorphous only when cooled again, faster.", "HSE06's highest filled and lowest empty levels at Γ, which may be a defect's, lie 4.42, 4.68, 4.47, 4.68 eV apart in the cells. It puts the six levels on each side of the gap 1.22 eV further apart, on average, than r²SCAN does.", "Tauc's line is fitted to the cells' mean r²SCAN spectrum of independent electrons, raised by that much, where α is 30,000 to 200,000 cm⁻¹. α first reaches 10,000 cm⁻¹ at 4.70 eV and 100,000 cm⁻¹ at 5.35 eV.", "The cells' own indices are 2.264, 2.238, 2.197, 2.245, and those cells' mean density is 5.347 g/cm³."]}, "run_times": ["melt and quench on the learned potential PET-MAD-S 1.6 (with VASP's single points, to correct its pressure), 6 runs (99 atoms): 7,423 to 11,488 s each on 4 vCPUs (AMD EPYC).", "r²SCAN+rVV10 relaxation in VASP, 6 runs (99 atoms): 463 to 1,003 s each on 16 vCPUs (AMD EPYC, Intel Xeon).", "r²SCAN response to a field in VASP, 4 runs (99 atoms): 1,675 to 2,412 s each on 16 vCPUs (AMD EPYC, Intel Xeon).", "r²SCAN+rVV10 force constants in VASP, 4 runs (99 atoms): 513 to 1,324 s each on 16 vCPUs (AMD EPYC, Intel Xeon).", "r²SCAN+rVV10 elastic constants in VASP, 6 runs (99 atoms): 853 to 1,987 s each on 16 vCPUs (AMD EPYC, Intel Xeon).", "HSE06 levels in VASP, 4 runs (99 atoms): 273 to 326 s each on 16 vCPUs (AMD EPYC).", "r²SCAN optical spectrum in VASP, 4 runs (99 atoms): 637 to 1,588 s each on 16 vCPUs (AMD EPYC, Intel Xeon)."]}